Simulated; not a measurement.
{"material": "amorphous SiO₂/largely crystalline HfO₂ with an oxide layer of 75% Al and 25% Pb", "family": "dipole layers between amorphous silica and largely crystalline hafnia", "design": {"dopant": "Pb", "codopant": "Al", "share": 75}, "added_cations_1e14_per_cm2": {"Al": 5.44, "Pb": 1.81}, "method": "Learned potentials made this structure. NEP89 quenched the two films, and PET-MAD relaxed them, and then, with every mass set to 25 u, melted the middle of the stack at 5000 K, held it at 3200 K for 4.5 ps, cooled it to 1400 K in 9 ps and then to 100 K, and relaxed it. r²SCAN at 500 eV (PAW, Γ point, dipole correction) then relaxed it for up to 12 steps, towards 0.12 eV/Å. Atoms tagged 0 stayed where the potentials put them, and those tagged 2 moved as one body. The undoped stacks' and crystalline oxides' values were calculated beforehand in the DFT code, with the same PAW files. A threshold shift is the vacuum step of a blank, which is the same stack with a layer of HfO₂, less this stack's.", "check_against_measurements": "This method missed its check: for six elements, differences between mean shifts were 0.32 V off, where 0.25 was allowed and predicting no change gives 0.44. That supports a large change's direction, and not its size. The other quantities are unchecked. Measured with Al alone, in other stacks: +40 mV for each 10¹⁴/cm² (Suarez-Segovia et al., IEEE Electron Device Letters), and +0.12 V for 0.56 nm of its oxide (Zheng et al., IEEE Transactions on Electron Devices, 2022). No measured shift was compared for Pb.", "limits": "There is no silicon channel, gate metal or fixed charge, and the layer was put at the interface by hand. The potentials have no explicit long-range electrostatics. PET-MAD's energies favour large dipoles more than r²SCAN's do, so it probably exaggerates differences between layers. The slab's free faces can set its gap. The melt's height is fixed by an assumed volume for each oxide, which the added thickness mostly repeats.", "note": "This is one small glass. Its step scatters from glass to glass by 0.6 to 1.2 V, depending on the layer, so only the mean of many is a prediction. A state's shares are as the DFT code divides it among the atoms, and another division would give other shares.", "zero_of_the_shifts": "The blank only adds HfO₂ to HfO₂, which should shift nothing, yet its vacuum step lies 0.26 ± 0.05 V from that of the stack with no layer, for an unknown cause. So the zero of these shifts is unsure by about that much, and those from the blank were mostly more negative than the measured ones. This layer's mean shift is negative from the blank and positive from the stack with no layer, so the calculation doesn't show which way it moves a threshold.", "threshold_shift_of_all_cells_V": {"mean": -0.208, "standard_error": 0.081, "cells": 128, "mean_from_the_stack_with_no_layer": 0.057}, "r2SCAN": {"vacuum_step_hafnia_less_silica_eV": -0.713, "slab_gap_eV": 3.667, "highest_filled_state_shares": {"O": 0.95, "Si": 0.0, "Hf": 0.04, "Al": 0.01, "Pb": 0.0}, "lowest_empty_state_shares": {"O": 0.38, "Si": 0.01, "Hf": 0.03, "Al": 0.01, "Pb": 0.57}, "threshold_shift_V": -1.148, "largest_force_left_eV_per_angstrom": 0.112, "dopants": {"Al": {"effective_coordination_number": 4.05, "oxygen_bond_angstrom": 1.778, "share_of_its_oxygens_on_Si": 0.42, "share_of_its_oxygens_on_Hf": 0.42}, "Pb": {"effective_coordination_number": 3.57, "oxygen_bond_angstrom": 2.34, "share_of_its_oxygens_on_Si": 0.5, "share_of_its_oxygens_on_Hf": 0.25}}, "Si_O_Si_bridges": 44, "oxygens_on_one_Si": 8, "O_O_bonds": 0}, "structure_from_the_learned_potentials": {"cell_angstrom": [10.5, 10.5, 29.0], "elements": "O O O O Si O Si O O O O O Si O O Si Si Si O Si Si O O O Si O Si O O Si O O O Si O O O O O Si Si O O Si O O O O O Si Si O O O O O O Si Si O Si O O O Si Si O O Si O O Si O Hf Hf O O O O O O O O O O O O Hf O O Hf Hf O O O Hf Hf O O Hf O Hf Hf O Hf Hf Hf Hf O O Hf O Hf O O O O O O O O O O Hf O O O O Hf Hf Hf Hf O O O O Hf O Hf O O Hf O O Al Pb O Pb Al O O O O O O O Al Al O Al Al O O", "tags": "0100111100100001010001101111000100100000111011001000101111110001101011012121122222111221122212221112111211211122221211112111212221121222222121111111111111111111111", "positions_angstrom": [[7.958, 3.794, 7.854], [6.132, 8.583, 10.278], [5.118, 6.359, 5.554], [9.864, 5.05, 6.303], [2.952, 9.541, 9.86], [1.026, 2.799, 10.137], [3.432, 4.304, 10.969], [5.467, 9.228, 12.945], [9.252, 0.925, 8.005], [0.346, 1.408, 5.872], [4.915, 4.751, 11.403], [6.62, 9.999, 7.868], [1.799, 3.466, 8.816], [5.679, 4.941, 7.643], [5.818, 0.955, 5.695], [10.48, 7.957, 12.348], [1.825, 1.175, 6.55], [6.468, 8.635, 11.876], [1.164, 7.209, 6.761], [4.845, 2.131, 6.246], [5.746, 4.946, 6.01], [6.511, 3.458, 9.951], [4.1, 1.019, 13.85], [1.703, 10.051, 6.555], [1.835, 1.8, 11.227], [6.719, 7.102, 12.385], [8.01, 6.278, 11.922], [7.582, 4.688, 12.066], [5.318, 7.782, 7.883], [0.31, 5.913, 7.335], [3.46, 8.271, 6.209], [2.966, 2.917, 11.727], [8.858, 8.914, 9.034], [5.643, 9.071, 8.817], [3.096, 8.359, 10.993], [2.117, 8.838, 8.634], [7.311, 4.863, 5.545], [4.976, 3.59, 5.494], [1.847, 2.175, 7.838], [2.095, 8.552, 7.036], [9.388, 7.502, 9.606], [0.036, 9.4, 13.015], [5.893, 2.71, 12.617], [9.296, 1.217, 6.376], [9.336, 6.788, 12.755], [3.254, 3.935, 9.387], [4.357, 10.012, 9.135], [9.771, 6.56, 8.36], [8.273, 6.596, 10.358], [6.4, 3.652, 8.327], [5.002, 7.804, 6.283], [8.697, 2.614, 5.8], [0.02, 7.87, 10.712], [8.28, 0.032, 5.826], [9.772, 0.275, 10.582], [8.352, 1.422, 12.623], [2.589, 5.663, 11.264], [8.826, 0.022, 9.236], [5.263, 2.119, 14.039], [3.933, 6.976, 13.2], [6.719, 10.214, 6.23], [3.318, 1.574, 5.972], [5.481, 2.404, 7.756], [0.912, 1.501, 12.542], [8.375, 0.326, 11.468], [8.514, 4.124, 6.357], [2.355, 0.419, 10.524], [6.064, 8.851, 5.606], [6.247, 3.846, 11.515], [7.92, 9.381, 12.03], [1.253, 4.799, 8.067], [2.865, 7.098, 12.013], [6.298, 2.545, 21.683], [8.862, 9.545, 19.315], [7.763, 2.543, 23.075], [7.651, 7.844, 19.47], [10.2, 4.17, 19.863], [1.045, 6.045, 21.686], [1.045, 9.55, 21.682], [1.048, 2.548, 21.692], [9.021, 9.558, 21.485], [3.809, 7.799, 23.442], [4.914, 2.718, 17.817], [10.202, 5.962, 18.005], [2.394, 4.327, 19.67], [6.615, 4.291, 23.505], [3.772, 9.56, 21.486], [1.382, 0.831, 17.454], [3.348, 8.918, 14.867], [3.807, 4.297, 23.452], [5.185, 7.794, 21.976], [7.768, 6.042, 23.074], [3.472, 0.946, 16.524], [1.37, 7.798, 23.495], [9.023, 2.546, 21.493], [5.179, 0.796, 21.975], [6.338, 4.355, 18.274], [5.236, 9.586, 17.927], [4.927, 0.936, 19.774], [10.429, 0.798, 21.977], [0.175, 8.004, 16.182], [3.621, 6.128, 19.348], [3.626, 9.469, 19.292], [6.62, 7.793, 23.501], [0.934, 4.352, 18.269], [6.097, 0.926, 18.134], [7.768, 9.547, 23.072], [3.522, 2.655, 19.434], [7.426, 2.587, 17.84], [2.237, 9.386, 17.747], [2.517, 6.045, 23.072], [6.295, 9.545, 21.686], [2.516, 2.547, 23.08], [9.055, 4.297, 23.449], [2.372, 3.082, 17.358], [1.363, 0.795, 23.504], [10.043, 0.79, 19.932], [7.707, 4.335, 19.695], [2.434, 0.963, 19.202], [7.465, 5.95, 17.688], [9.054, 0.795, 23.45], [10.202, 7.898, 19.742], [4.962, 4.282, 19.85], [8.714, 6.128, 19.363], [6.612, 0.796, 23.501], [2.17, 6.1, 17.773], [3.805, 0.798, 23.448], [1.367, 4.299, 23.506], [10.432, 7.798, 21.973], [8.961, 2.45, 19.332], [6.266, 7.713, 17.572], [10.431, 4.295, 21.981], [7.584, 0.62, 19.366], [9.022, 6.048, 21.489], [9.059, 7.799, 23.442], [3.775, 6.043, 21.489], [2.516, 9.55, 23.07], [3.772, 2.55, 21.494], [5.18, 4.292, 21.98], [1.367, 0.419, 15.271], [6.296, 6.041, 21.69], [0.975, 7.75, 18.142], [4.898, 7.798, 19.754], [6.562, 1.522, 14.877], [3.126, 0.131, 14.997], [10.004, 3.329, 12.782], [1.415, 7.285, 12.809], [2.067, 7.069, 15.149], [9.4, 9.24, 16.308], [4.599, 3.267, 15.017], [7.933, 9.04, 17.28], [5.761, 7.758, 15.669], [7.498, 0.562, 10.084], [2.426, 7.806, 19.646], [10.466, 2.493, 17.898], [10.23, 10.017, 17.728], [4.846, 8.178, 14.219], [0.15, 0.429, 13.986], [9.085, 10.293, 14.955], [3.794, 2.667, 16.415], [8.201, 1.233, 14.443], [9.756, 2.11, 14.547], [4.969, 5.953, 17.86]]}, "structure_after_r2SCAN": {"cell_angstrom": [10.5, 10.5, 29.0], "elements": "O O O O Si O Si O O O O O Si O O Si Si Si O Si Si O O O Si O Si O O Si O O O Si O O O O O Si Si O O Si O O O O O Si Si O O O O O O Si Si O Si O O O Si Si O O Si O O Si O Hf Hf O O O O O O O O O O O O Hf O O Hf Hf O O O Hf Hf O O Hf O Hf Hf O Hf Hf Hf Hf O O Hf O Hf O O O O O O O O O O Hf O O O O Hf Hf Hf Hf O O O O Hf O Hf O O Hf O O Al Pb O Pb Al O O O O O O O Al Al O Al Al O O", "tags": "0100111100100001010001101111000100100000111011001000101111110001101011012121122222111221122212221112111211211122221211112111212221121222222121111111111111111111111", "positions_angstrom": [[7.958, 3.794, 7.854], [6.184, 8.583, 10.243], [5.118, 6.359, 5.554], [9.864, 5.05, 6.303], [2.948, 9.56, 9.85], [1.016, 2.822, 10.12], [3.44, 4.326, 10.942], [5.375, 9.324, 12.793], [9.252, 0.925, 8.005], [0.346, 1.408, 5.872], [4.92, 4.789, 11.369], [6.62, 9.999, 7.868], [1.799, 3.466, 8.816], [5.679, 4.941, 7.643], [5.818, 0.955, 5.695], [10.489, 8.011, 12.311], [1.825, 1.175, 6.55], [6.465, 8.709, 11.842], [1.164, 7.209, 6.761], [4.845, 2.131, 6.246], [5.746, 4.946, 6.01], [6.534, 3.496, 9.937], [4.109, 1.057, 13.75], [1.703, 10.051, 6.555], [1.836, 1.829, 11.198], [6.725, 7.192, 12.389], [7.998, 6.347, 11.93], [7.557, 4.758, 12.076], [5.318, 7.782, 7.883], [0.31, 5.913, 7.335], [3.46, 8.271, 6.209], [2.972, 2.94, 11.697], [8.858, 8.914, 9.034], [5.643, 9.071, 8.817], [3.089, 8.378, 10.96], [2.117, 8.838, 8.634], [7.311, 4.863, 5.545], [4.976, 3.59, 5.494], [1.847, 2.175, 7.838], [2.095, 8.552, 7.036], [9.385, 7.506, 9.598], [0.065, 9.466, 12.938], [5.916, 2.7, 12.506], [9.296, 1.217, 6.376], [9.328, 6.868, 12.746], [3.262, 3.934, 9.365], [4.357, 10.012, 9.135], [9.771, 6.56, 8.36], [8.268, 6.614, 10.36], [6.4, 3.652, 8.327], [5.002, 7.804, 6.283], [8.697, 2.614, 5.8], [0.025, 7.886, 10.679], [8.28, 0.032, 5.826], [9.753, 0.301, 10.569], [8.357, 1.558, 12.539], [2.583, 5.675, 11.221], [8.813, 0.022, 9.231], [5.24, 2.185, 13.921], [3.925, 7.022, 13.14], [6.719, 10.214, 6.23], [3.318, 1.574, 5.972], [5.481, 2.404, 7.756], [0.878, 1.575, 12.481], [8.352, 0.412, 11.439], [8.514, 4.124, 6.357], [2.35, 0.446, 10.498], [6.064, 8.851, 5.606], [6.256, 3.896, 11.484], [7.89, 9.486, 12.042], [1.253, 4.799, 8.067], [2.851, 7.115, 11.962], [6.239, 2.866, 21.388], [8.781, 9.834, 19.037], [7.704, 2.863, 22.78], [7.584, 8.126, 19.262], [10.13, 4.492, 19.562], [0.986, 6.366, 21.391], [0.986, 9.87, 21.388], [0.989, 2.869, 21.397], [8.962, 9.879, 21.19], [3.75, 8.12, 23.147], [4.821, 3.079, 17.532], [10.161, 6.278, 17.72], [2.324, 4.619, 19.351], [6.556, 4.611, 23.21], [3.713, 9.88, 21.191], [1.287, 1.136, 17.248], [3.286, 9.02, 14.766], [3.748, 4.618, 23.157], [5.126, 8.114, 21.681], [7.709, 6.363, 22.779], [3.492, 1.196, 16.375], [1.311, 8.118, 23.2], [8.964, 2.867, 21.198], [5.12, 1.116, 21.68], [6.284, 4.666, 18.003], [5.23, 9.895, 17.641], [4.874, 1.256, 19.455], [10.37, 1.119, 21.682], [0.241, 8.242, 15.928], [3.568, 6.423, 19.069], [3.612, 9.795, 19.007], [6.562, 8.114, 23.206], [0.852, 4.649, 17.972], [5.996, 1.266, 17.765], [7.709, 9.867, 22.776], [3.463, 2.964, 19.169], [7.35, 2.927, 17.528], [2.209, 9.709, 17.519], [2.458, 6.366, 22.776], [6.236, 9.865, 21.391], [2.457, 2.867, 22.785], [8.996, 4.618, 23.154], [2.24, 3.358, 16.986], [1.305, 1.116, 23.209], [9.968, 1.1, 19.627], [7.641, 4.627, 19.428], [2.352, 1.303, 18.967], [7.426, 6.24, 17.437], [8.996, 1.115, 23.155], [10.143, 8.202, 19.476], [4.896, 4.6, 19.572], [8.67, 6.419, 19.086], [6.553, 1.116, 23.206], [2.13, 6.415, 17.52], [3.747, 1.119, 23.153], [1.308, 4.62, 23.212], [10.374, 8.119, 21.678], [8.866, 2.746, 19.036], [6.221, 7.99, 17.391], [10.372, 4.615, 21.686], [7.52, 0.916, 18.953], [8.963, 6.369, 21.194], [9.001, 8.12, 23.147], [3.716, 6.364, 21.194], [2.458, 9.87, 22.775], [3.714, 2.871, 21.199], [5.121, 4.612, 21.685], [1.364, 0.622, 15.134], [6.237, 6.362, 21.395], [0.948, 8.081, 17.928], [4.864, 8.107, 19.431], [6.532, 1.653, 14.842], [3.109, 0.238, 14.936], [10.014, 3.474, 12.684], [1.403, 7.3, 12.737], [2.065, 7.106, 15.062], [9.412, 9.397, 16.077], [4.546, 3.421, 14.737], [7.967, 9.177, 17.038], [5.756, 7.976, 15.485], [7.483, 0.6, 10.045], [2.398, 8.118, 19.396], [10.368, 2.793, 17.625], [10.199, 10.244, 17.477], [4.778, 8.308, 14.093], [0.138, 0.539, 13.861], [9.078, 10.479, 14.761], [3.704, 2.924, 16.148], [8.191, 1.441, 14.357], [9.728, 2.33, 14.468], [4.911, 6.247, 17.585]]}, "run_times": ["melt and quench of 2 cells with the learned potential PET-MAD, 64 runs (163 atoms): 2,264 to 5,360 s each on 4 vCPUs (AMD EPYC, Intel Xeon).", "r²SCAN relaxation, 128 runs (163 atoms): 98 to 851 s each on 16 vCPUs (AMD EPYC, Intel Xeon).", "HSE06 single point, 4 runs (163 atoms): 408 to 839 s each on 16 vCPUs (AMD EPYC, Intel Xeon)."]}